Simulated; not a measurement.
{"material": "amorphous Co₆₅B₂₂Zr₁₃", "nominal_atomic_percent": {"B": 22.0, "Co": 65.0, "Zr": 13.0}, "how_its_cells_were_made": "The learned potential PET-OMat-S 1.0 cooled 4 melts of about 100 atoms (starting temperature 3000 to 3300 K) at 84 to 92 K/ps, with its pressure corrected to DFT's, to 45% of their starting temperature, and then to 300 K in a few ps. VASP, in r²SCAN at one k-point, with collinear spin from a ferromagnetic start, then relaxed each glass's atoms and volume at 0 K. So fast a quench leaves more disorder than a real glass has, and the composition may really crystallise or unmix.", "cell": "Number 3 of 4. One cell's values scatter about the glass's.", "atoms_in_the_cell": {"B": 22, "Co": 64, "Zr": 13}, "structure": {"method": "A learned potential's quench, relaxed in r²SCAN by VASP.", "cubic_cell_side_angstrom": 10.338, "positions_angstrom": {"B": [[3.49, 0.75, 10.09], [8.56, 6.2, 0.91], [8.08, 0.95, 6.1], [1.3, 4.8, 7.56], [8.8, 10.17, 3.52], [5.76, 6.62, 7.59], [5.74, 9.66, 6.95], [8.38, 7.94, 8.18], [9.14, 1.06, 8.38], [5.59, 4.57, 1.88], [3.66, 9.36, 10.31], [7.78, 4.36, 6.33], [0.43, 6.11, 2.78], [0.01, 7.91, 3.15], [7.48, 2.71, 3.27], [4.4, 3.46, 8.69], [2.63, 2.8, 5.62], [8.49, 4.22, 8.05], [0.9, 6.31, 6.62], [5.39, 6.16, 4.61], [8.96, 10.05, 5.22], [9.97, 8.93, 10.32]], "Co": [[2.91, 9.49, 3.99], [1.51, 4.46, 5.51], [4.56, 5.93, 0.5], [4.76, 10.15, 8.74], [3.37, 4.1, 7.02], [5.74, 5.11, 6.23], [7.93, 2.45, 9.36], [8.18, 7.86, 10.24], [2.37, 6.48, 7.99], [6.55, 6.51, 1.59], [10.17, 0.48, 6.59], [1.79, 1.47, 0.55], [0.26, 6.52, 4.73], [4.64, 8.06, 3.83], [0.62, 2.22, 4.86], [7.53, 0.82, 2.39], [8.76, 6.48, 2.87], [7.73, 6.1, 7.62], [1.31, 8.51, 6.16], [9.25, 9.28, 1.88], [8.93, 2.61, 1.21], [6.47, 3.56, 7.84], [6.48, 4.7, 3.8], [1.95, 4.78, 3.35], [6.89, 0.96, 7.63], [6.92, 8.85, 2.05], [2.14, 0.67, 6.0], [5.42, 1.9, 9.45], [3.09, 7.59, 9.8], [9.77, 4.91, 6.71], [3.89, 7.97, 1.73], [10.0, 0.71, 0.04], [2.94, 2.03, 8.63], [5.5, 8.32, 0.1], [4.13, 3.99, 4.64], [1.18, 2.7, 7.1], [8.89, 2.56, 6.95], [7.66, 4.43, 1.86], [6.47, 6.35, 9.53], [5.4, 2.55, 3.23], [6.76, 7.33, 3.75], [4.47, 5.5, 8.54], [5.98, 4.15, 10.12], [4.23, 5.72, 2.93], [2.45, 4.34, 9.19], [7.85, 9.27, 6.64], [0.52, 9.88, 4.16], [6.5, 8.38, 8.34], [9.55, 9.44, 8.52], [3.86, 9.42, 6.09], [8.77, 1.58, 4.41], [6.51, 2.47, 1.19], [5.88, 7.73, 5.98], [8.02, 6.16, 5.27], [8.26, 4.81, 9.87], [10.33, 7.33, 1.17], [1.06, 3.14, 1.95], [6.9, 2.81, 5.35], [10.24, 1.18, 2.46], [8.8, 8.3, 4.41], [9.99, 4.88, 1.32], [4.22, 7.98, 7.85], [2.02, 7.41, 3.21], [9.52, 7.56, 6.58]], "Zr": [[7.46, 0.02, 10.12], [4.87, 0.2, 1.76], [9.41, 4.18, 4.02], [3.75, 3.16, 0.9], [2.08, 5.85, 0.97], [4.64, 1.79, 6.56], [10.27, 6.51, 9.01], [3.19, 6.63, 5.54], [1.85, 9.82, 8.49], [0.12, 3.21, 9.38], [6.36, 10.19, 4.59], [1.65, 9.43, 1.51], [2.72, 1.68, 3.5]]}}, "density": {"method": "The volume that VASP's r²SCAN gave after the learned potential's quench.", "known_error": "Against 31 measured amorphous metals it was 3% high on average, and its root-mean-square error in a change was 9%.", "g_per_cm3": 7.81}}